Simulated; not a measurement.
{"formula": "BaAgPdF6", "space_group": "P1", "property": "electronic permittivity and Born charges", "method": {"name": "HSE06 perturbation theory, with the ions held, on the structure from r²SCAN, in its magnetic order", "program": "dft", "known_error": "In our tests of HSE06 on 15 magnetic insulators, beside four in which it gave no value or didn't finish, the electronic permittivity was typically 6% from the measured one, and no crystal's mean error was much over 10%, except in two compounds of Eu, whose values were 20 and 51% too high, but no tested crystal had a moment on a 4d or 5d metal."}, "notes": ["The indices and the reflectance, at normal incidence, hold well below the gap and above the vibrations, and the polarisability is by Clausius and Mossotti's relation. A single permittivity is a mean over directions, and the single index and the reflectance follow from the mean electronic permittivity. The principal indices are listed lowest first, and the birefringence is their spread.", "Tensors have x along a and y in the plane of a and b, and a Born tensor is that of the atom at its site's listed position, with a row for each direction of the field. An element's sites are numbered in the structure's order.", "The structure's stability wasn't tested in HSE06.", "The remaining notes are on the crystal's structure and ground state.", "r²SCAN can choose the wrong magnetic order, or give one to a crystal that really has none."], "caution": "Some of these results are doubtful; see the notes after them.", "structure": {"cell": {"a": 4.39, "b": 5.641, "c": 5.853, "alpha": 62.23, "beta": 89.82, "gamma": 90.1}, "sites": [["Ag", "1a", 0, 0, 0], ["Ba", "1a", 0.4363, 0.3428, 0.3136], ["Pd", "1a", 0.7182, 0.6737, 0.6563], ["F", "1a", 0.4748, 0.8888, 0.2895], ["F", "1a", 0.4758, 0.7973, 0.8618], ["F", "1a", 0.4789, 0.3432, 0.7719], ["F", "1a", 0.9472, 0.0093, 0.5568], ["F", "1a", 0.9498, 0.5609, 0.4343], ["F", "1a", 0.9467, 0.4179, 0.0245]], "relaxed_in": "r²SCAN", "starting_structure": "a calculated one from the Alexandria database"}, "values": {"electronic_permittivity": 3.04, "refractive_index": 1.74, "principal_refractive_indices": [1.696, 1.752, 1.779], "birefringence": 0.083, "reflectance_below_the_gap": 0.073, "electronic_polarisability_Å3_per_formula_unit": 12.4, "electronic_permittivity_tensor": [[2.88, -0.01, 0.01], [-0.01, 3.07, 0.01], [0.01, 0.01, 3.16]], "born_charges_e": [{"site": "Ag", "mean": 1.44, "tensor": [[1.39, -0.03, 0.02], [-0.01, 1.45, 0.09], [0.04, -0.05, 1.46]]}, {"site": "Ba", "mean": 2.83, "tensor": [[2.79, 0, -0.04], [0, 2.9, 0.09], [0, 0.04, 2.81]]}, {"site": "Pd", "mean": 2.8, "tensor": [[2.27, 0.04, -0.09], [0.05, 3.08, 0.02], [-0.16, 0.08, 3.06]]}, {"site": "F1", "mean": -1.27, "tensor": [[-1.1, 0.11, -0.33], [0.07, -1.22, 0.09], [-0.39, 0.13, -1.49]]}, {"site": "F2", "mean": -1.07, "tensor": [[-0.9, 0.29, 0.31], [0.38, -1.09, -0.36], [0.32, -0.28, -1.21]]}, {"site": "F3", "mean": -1.07, "tensor": [[-0.87, -0.43, 0.04], [-0.49, -1.42, 0.11], [0.11, 0.15, -0.91]]}, {"site": "F4", "mean": -1.15, "tensor": [[-1.1, -0.56, 0.07], [-0.51, -1.46, 0.27], [0.11, 0.27, -0.88]]}, {"site": "F5", "mean": -1.17, "tensor": [[-1.16, 0.4, 0.44], [0.39, -1.2, -0.43], [0.38, -0.48, -1.16]]}, {"site": "F6", "mean": -1.35, "tensor": [[-1.33, 0.2, -0.41], [0.12, -1.05, 0.12], [-0.41, 0.14, -1.67]]}]}, "ground_state": {"method": "r²SCAN", "program": "dft", "energy_above_hull_meV_per_atom": 20, "magnetic_order": "antiferromagnetic"}, "notes_on_the_results": {"notes": ["Where the gap without exact exchange is narrow or closed, as it is here, HSE06's electronic permittivity can be far off.", "The remaining notes are on the crystal's structure and ground state.", "Without a U, the gap in r²SCAN of a compound with moments on an open d shell can be several times too narrow."]}, "run_times": {"this_property": ["HSE06 single point (18 atoms, 32 k-points, spin-polarised): 82 s on 16 vCPUs (Intel Xeon).", "HSE06 DFPT permittivity and Born charges with their ground state (18 atoms, 32 k-points, further k-points of its own for the field's response, spin-polarised): 6.2 min on 32 vCPUs (AMD EPYC).", "Together these used 3.6 vCPU-hours."]}}